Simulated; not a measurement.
{"material": "amorphous SiO₂/largely crystalline HfO₂ with an oxide layer of 75% Ti and 25% In", "family": "dipole layers between amorphous silica and largely crystalline hafnia", "design": {"dopant": "In", "codopant": "Ti", "share": 75}, "added_cations_1e14_per_cm2": {"In": 1.81, "Ti": 5.44}, "method": "Learned potentials made this structure. NEP89 quenched the two films, and PET-MAD relaxed them, and then, with every mass set to 25 u, melted the middle of the stack at 5000 K, held it at 3200 K for 4.5 ps, cooled it to 1400 K in 9 ps and then to 100 K, and relaxed it. r²SCAN at 500 eV (PAW, Γ point, dipole correction) then relaxed it for up to 12 steps, towards 0.12 eV/Å. Atoms tagged 0 stayed where the potentials put them, and those tagged 2 moved as one body. The undoped stacks' and crystalline oxides' values were calculated beforehand in the DFT code, with the same PAW files. A threshold shift is the vacuum step of a blank, which is the same stack with a layer of HfO₂, less this stack's.", "check_against_measurements": "This method missed its check: for six elements, differences between mean shifts were 0.32 V off, where 0.25 was allowed and predicting no change gives 0.44. That supports a large change's direction, and not its size. The other quantities are unchecked. No measured shift was compared for In. Measured with Ti alone, in other stacks: about +0.25 V for 1 nm of its oxide (Maeng et al., Applied Physics Letters 96, 082905, 2010).", "limits": "There is no silicon channel, gate metal or fixed charge, and the layer was put at the interface by hand. The potentials have no explicit long-range electrostatics. PET-MAD's energies favour large dipoles more than r²SCAN's do, so it probably exaggerates differences between layers. The slab's free faces can set its gap. The melt's height is fixed by an assumed volume for each oxide, which the added thickness mostly repeats.", "note": "This is one small glass. Its step scatters from glass to glass by 0.6 to 1.2 V, depending on the layer, so only the mean of many is a prediction. A state's shares are as the DFT code divides it among the atoms, and another division would give other shares.", "zero_of_the_shifts": "The blank only adds HfO₂ to HfO₂, which should shift nothing, yet its vacuum step lies 0.26 ± 0.05 V from that of the stack with no layer, for an unknown cause. So the zero of these shifts is unsure by about that much, and those from the blank were mostly more negative than the measured ones. This layer's mean shift is negative from the blank and positive from the stack with no layer, so the calculation doesn't show which way it moves a threshold.", "threshold_shift_of_all_cells_V": {"mean": -0.133, "standard_error": 0.06, "cells": 127, "mean_from_the_stack_with_no_layer": 0.128}, "r2SCAN": {"vacuum_step_hafnia_less_silica_eV": -1.387, "slab_gap_eV": 2.903, "highest_filled_state_shares": {"O": 0.94, "Si": 0.0, "Hf": 0.06, "In": 0.0, "Ti": 0.0}, "lowest_empty_state_shares": {"O": 0.23, "Si": 0.0, "Hf": 0.06, "In": 0.04, "Ti": 0.67}, "threshold_shift_V": 0.297, "largest_force_left_eV_per_angstrom": 0.114, "dopants": {"In": {"effective_coordination_number": 5.13, "oxygen_bond_angstrom": 2.153, "share_of_its_oxygens_on_Si": 0.18, "share_of_its_oxygens_on_Hf": 0.82}, "Ti": {"effective_coordination_number": 4.28, "oxygen_bond_angstrom": 1.856, "share_of_its_oxygens_on_Si": 0.18, "share_of_its_oxygens_on_Hf": 0.68}}, "Si_O_Si_bridges": 44, "oxygens_on_one_Si": 8, "O_O_bonds": 0}, "structure_from_the_learned_potentials": {"cell_angstrom": [10.5, 10.5, 29.0], "elements": "O O O Si O O Si Si O O O O O O Si O O Si Si O O O Si O O Si Si Si Si O O O Si Si O O O O O O O O O Si O Si O O O O O O Si Si Si O Si O Si O Si O O Si O Si Si O O O O O O O Hf Hf O O O Hf O O O Hf O Hf Hf O O O O Hf O Hf O O Hf O Hf O Hf O O Hf O Hf O O O O O O Hf O O O O Hf Hf Hf O O O O O Hf O Hf O O O Hf Hf Hf O O Hf O Hf O O O O O O O O O O In Ti O Ti O In Ti O O O O Ti O O O O Ti Ti", "tags": "01010100010011000111100111110000001010000111001100110011100000001111001121211112211112222111111121111222212212222111221122211112121121122122112111111111111111111111111", "positions_angstrom": [[1.491, 1.993, 8.836], [1.96, 4.018, 10.474], [9.067, 2.102, 5.33], [4.648, 10.16, 13.044], [9.126, 8.83, 7.488], [3.252, 3.928, 12.828], [10.117, 4.784, 8.212], [3.852, 3.66, 6.499], [1.049, 8.034, 7.554], [4.15, 10.257, 10.067], [8.272, 7.332, 5.487], [5.706, 0.946, 8.057], [7.426, 2.215, 9.682], [0.331, 10.138, 9.003], [5.2, 6.271, 7.113], [8.322, 10.027, 5.292], [3.523, 3.583, 8.059], [0.727, 0.961, 9.813], [1.806, 3.886, 12.13], [0.71, 0.062, 14.484], [5.476, 8.189, 10.075], [2.605, 4.09, 5.586], [10.39, 8.672, 8.49], [1.839, 0.555, 10.943], [9.222, 6.439, 11.835], [8.484, 2.243, 10.922], [7.458, 10.134, 11.57], [8.728, 5.2, 10.85], [1.323, 4.971, 5.961], [8.034, 4.657, 5.684], [4.728, 7.453, 6.108], [4.507, 6.543, 8.561], [7.152, 0.854, 8.808], [3.943, 8.838, 6.403], [2.796, 8.021, 10.378], [4.949, 4.838, 6.409], [9.928, 4.872, 9.789], [9.481, 3.463, 7.508], [6.614, 1.457, 5.611], [8.233, 0.871, 7.589], [0.058, 4.29, 5.222], [7.347, 10.167, 9.927], [1.938, 2.471, 15.054], [4.027, 8.742, 9.532], [1.112, 4.947, 7.589], [1.286, 8.006, 5.942], [9.912, 1.684, 10.401], [3.777, 2.284, 10.173], [4.82, 10.1, 5.977], [6.773, 6.34, 7.374], [8.515, 3.738, 11.569], [9.934, 7.882, 9.818], [9.26, 3.594, 5.89], [5.319, 1.043, 6.466], [2.653, 3.068, 9.326], [4.714, 10.374, 14.624], [3.445, 0.91, 10.912], [9.29, 6.03, 7.572], [9.034, 8.709, 5.863], [0.013, 8.662, 5.214], [8.076, 6.075, 6.491], [2.578, 8.879, 5.553], [1.52, 6.485, 5.464], [8.101, 0.973, 5.966], [6.118, 9.767, 12.404], [2.424, 8.091, 11.946], [9.778, 7.914, 11.415], [2.594, 6.776, 12.855], [3.565, 8.89, 7.982], [4.25, 2.17, 6.07], [4.126, 1.031, 12.368], [7.973, 1.126, 12.009], [6.882, 5.288, 23.08], [2.203, 7.799, 15.292], [4.17, 5.525, 23.18], [2.379, 9.362, 18.951], [5.569, 8.884, 16.858], [8.169, 8.389, 16.346], [7.381, 5.716, 10.132], [4.287, 1.622, 23.219], [8.194, 0.173, 23.222], [10.128, 7.921, 14.728], [7.422, 3.95, 19.895], [9.124, 9.534, 19.362], [9.556, 2.417, 15.298], [6.952, 7.215, 22.394], [1.388, 3.481, 21.611], [5.248, 7.238, 23.613], [10.468, 3.405, 23.199], [10.042, 5.516, 15.444], [0.513, 9.713, 19.772], [4.603, 0.142, 16.572], [6.332, 6.889, 18.672], [8.199, 1.069, 16.207], [8.209, 1.345, 20.783], [5.412, 2.482, 19.412], [9.544, 8.996, 23.015], [1.748, 6.926, 19.929], [1.345, 5.302, 18.884], [8.826, 0.498, 17.977], [6.435, 7.161, 16.31], [8.011, 7.973, 23.786], [8.297, 6.098, 21.249], [9.16, 5.025, 22.774], [5.677, 1.872, 21.786], [9.495, 4.056, 16.662], [2.701, 2.032, 22.138], [4.88, 5.312, 21.365], [9.008, 7.639, 18.798], [2.316, 4.938, 22.617], [2.965, 10.414, 23.379], [8.469, 8.929, 21.305], [6.372, 3.794, 21.632], [8.058, 2.91, 17.416], [3.21, 9.245, 20.944], [0.305, 1.793, 21.143], [10.243, 6.685, 23.26], [4.16, 8.852, 22.849], [3.534, 2.162, 19.051], [7.24, 1.87, 18.988], [4.617, 3.572, 23.694], [5.478, 10.433, 23.34], [8.005, 3.212, 22.678], [0.747, 8.225, 12.099], [4.264, 10.431, 18.648], [7.954, 5.824, 19.19], [2.536, 10.102, 16.832], [9.372, 1.717, 22.556], [7.921, 5.771, 16.961], [0.192, 0.267, 23.167], [1.202, 6.596, 17.305], [0.966, 6.318, 14.158], [6.814, 0.032, 21.714], [9.753, 7.154, 16.881], [8.099, 10.394, 14.622], [2.863, 7.265, 23.075], [1.674, 0.136, 21.646], [6.9, 10.224, 19.567], [1.28, 6.743, 21.868], [5.785, 8.686, 21.446], [2.328, 3.686, 19.787], [0.165, 5.053, 21.06], [0.822, 8.712, 21.982], [3.508, 7.8, 18.056], [3.592, 2.252, 17.075], [3.109, 5.012, 17.656], [9.81, 5.208, 18.402], [0.176, 9.018, 17.151], [8.638, 8.995, 12.006], [4.168, 5.598, 13.546], [5.655, 6.389, 10.153], [3.441, 9.119, 12.676], [8.355, 8.613, 14.503], [0.894, 3.603, 17.28], [5.459, 8.724, 19.098], [1.265, 9.342, 15.75], [5.11, 5.951, 11.742], [2.288, 0.825, 19.727], [4.717, 6.288, 15.536], [0.756, 4.974, 12.749], [2.447, 3.644, 16.348], [2.358, 5.189, 15.197], [6.348, 1.128, 16.957], [0.992, 2.491, 12.55], [6.976, 7.482, 14.362], [0.57, 1.837, 14.18], [3.054, 6.654, 16.685]]}, "structure_after_r2SCAN": {"cell_angstrom": [10.5, 10.5, 29.0], "elements": "O O O Si O O Si Si O O O O O O Si O O Si Si O O O Si O O Si Si Si Si O O O Si Si O O O O O O O O O Si O Si O O O O O O Si Si Si O Si O Si O Si O O Si O Si Si O O O O O O O Hf Hf O O O Hf O O O Hf O Hf Hf O O O O Hf O Hf O O Hf O Hf O Hf O O Hf O Hf O O O O O O Hf O O O O Hf Hf Hf O O O O O Hf O Hf O O O Hf Hf Hf O O Hf O Hf O O O O O O O O O O In Ti O Ti O In Ti O O O O Ti O O O O Ti Ti", "tags": "01010100010011000111100111110000001010000111001100110011100000001111001121211112211112222111111121111222212212222111221122211112121121122122112111111111111111111111111", "positions_angstrom": [[1.491, 1.993, 8.836], [2.028, 4.0, 10.441], [9.067, 2.102, 5.33], [4.687, 10.055, 12.956], [9.126, 8.83, 7.488], [3.304, 3.798, 12.775], [10.117, 4.784, 8.212], [3.852, 3.66, 6.499], [1.049, 8.034, 7.554], [4.197, 10.152, 10.065], [8.272, 7.332, 5.487], [5.706, 0.946, 8.057], [7.426, 2.203, 9.698], [0.303, 10.137, 8.991], [5.2, 6.271, 7.113], [8.322, 10.027, 5.292], [3.523, 3.583, 8.059], [0.735, 0.944, 9.8], [1.861, 3.782, 12.076], [0.679, -0.145, 14.304], [5.543, 8.125, 10.057], [2.605, 4.09, 5.586], [10.39, 8.672, 8.49], [1.864, 0.471, 10.883], [9.274, 6.395, 11.847], [8.496, 2.206, 10.927], [7.504, 10.078, 11.536], [8.783, 5.15, 10.864], [1.323, 4.971, 5.961], [8.034, 4.657, 5.684], [4.728, 7.453, 6.108], [4.507, 6.543, 8.561], [7.152, 0.854, 8.808], [3.943, 8.838, 6.403], [2.839, 7.92, 10.333], [4.949, 4.838, 6.409], [9.97, 4.83, 9.795], [9.481, 3.463, 7.508], [6.614, 1.457, 5.611], [8.233, 0.871, 7.589], [0.058, 4.29, 5.222], [7.377, 10.147, 9.898], [1.986, 2.217, 14.906], [4.074, 8.64, 9.504], [1.112, 4.947, 7.589], [1.286, 8.006, 5.942], [9.92, 1.655, 10.398], [3.791, 2.194, 10.121], [4.82, 10.1, 5.977], [6.773, 6.34, 7.374], [8.541, 3.696, 11.589], [9.974, 7.835, 9.798], [9.26, 3.594, 5.89], [5.319, 1.043, 6.466], [2.679, 3.029, 9.31], [4.787, 10.256, 14.528], [3.468, 0.818, 10.86], [9.29, 6.03, 7.572], [9.034, 8.709, 5.863], [0.013, 8.662, 5.214], [8.076, 6.075, 6.491], [2.578, 8.879, 5.553], [1.52, 6.485, 5.464], [8.101, 0.973, 5.966], [6.156, 9.672, 12.325], [2.471, 7.971, 11.898], [9.831, 7.861, 11.392], [2.64, 6.627, 12.756], [3.565, 8.89, 7.982], [4.25, 2.17, 6.07], [4.148, 0.935, 12.316], [7.997, 1.071, 12.003], [6.732, 4.954, 22.89], [2.266, 7.62, 15.168], [4.02, 5.192, 22.99], [2.127, 9.223, 18.638], [5.546, 8.694, 16.757], [8.222, 8.204, 16.275], [7.458, 5.675, 10.115], [4.137, 1.289, 23.029], [8.044, -0.16, 23.032], [10.192, 7.778, 14.69], [7.368, 3.65, 19.719], [8.95, 9.256, 19.227], [9.581, 2.2, 15.134], [6.802, 6.882, 22.204], [1.238, 3.148, 21.421], [5.099, 6.904, 23.423], [10.318, 3.072, 23.009], [10.04, 5.339, 15.283], [0.334, 9.445, 19.657], [4.617, -0.036, 16.46], [6.31, 6.655, 18.487], [8.193, 0.885, 16.079], [8.08, 0.998, 20.598], [5.354, 2.264, 19.293], [9.395, 8.662, 22.825], [1.666, 6.548, 19.768], [1.322, 4.971, 18.703], [8.776, 0.226, 17.811], [6.46, 6.987, 16.241], [7.861, 7.64, 23.596], [8.148, 5.764, 21.059], [9.011, 4.691, 22.584], [5.528, 1.538, 21.596], [9.484, 3.85, 16.46], [2.551, 1.698, 21.948], [4.731, 4.979, 21.175], [9.0, 7.349, 18.666], [2.166, 4.604, 22.427], [2.815, 10.081, 23.189], [8.32, 8.595, 21.115], [6.222, 3.46, 21.442], [8.087, 2.686, 17.27], [3.065, 8.987, 20.725], [0.147, 1.478, 20.957], [10.094, 6.351, 23.07], [4.01, 8.518, 22.659], [3.482, 1.845, 18.912], [7.171, 1.646, 18.813], [4.468, 3.239, 23.504], [5.328, 10.099, 23.15], [7.856, 2.879, 22.488], [0.802, 8.142, 12.071], [4.149, 10.267, 18.5], [7.911, 5.528, 19.009], [2.524, 9.982, 16.595], [9.222, 1.383, 22.366], [7.926, 5.544, 16.783], [0.043, -0.066, 22.977], [1.22, 6.3, 17.12], [0.998, 6.162, 14.074], [6.664, -0.301, 21.524], [9.791, 6.922, 16.791], [8.062, 10.192, 14.513], [2.714, 6.932, 22.885], [1.524, -0.198, 21.456], [6.766, 9.908, 19.374], [1.13, 6.409, 21.678], [5.635, 8.353, 21.256], [2.23, 3.357, 19.614], [-0.002, 4.716, 20.892], [0.672, 8.378, 21.792], [3.416, 7.631, 17.948], [3.612, 2.048, 16.95], [3.142, 4.773, 17.525], [9.79, 4.946, 18.216], [0.399, 8.736, 17.132], [8.696, 8.947, 11.951], [4.225, 5.472, 13.474], [5.728, 6.331, 10.112], [3.478, 9.001, 12.635], [8.384, 8.431, 14.426], [0.901, 3.392, 17.049], [5.235, 8.44, 18.982], [1.29, 9.13, 15.561], [5.177, 5.861, 11.682], [2.082, 0.576, 19.491], [4.755, 6.11, 15.461], [0.78, 4.849, 12.661], [2.485, 3.42, 16.178], [2.399, 5.007, 15.078], [6.34, 0.966, 16.843], [1.046, 2.381, 12.445], [7.012, 7.311, 14.28], [0.592, 1.637, 14.032], [3.067, 6.412, 16.589]]}, "run_times": ["melt and quench of 2 cells with the learned potential PET-MAD, 64 runs (167 atoms): 2,274 to 6,223 s each on 4 vCPUs (AMD EPYC, Intel Xeon).", "r²SCAN relaxation, 128 runs (167 atoms): 106 to 886 s each on 16 vCPUs (AMD EPYC, Intel Xeon).", "HSE06 single point, 4 runs (167 atoms): 436 to 831 s each on 16 vCPUs (AMD EPYC, Intel Xeon)."]}